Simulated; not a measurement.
{"formula": "Na2MgB4N4H20", "space_group": "I4_1/a", "property": "elastic stiffness", "method": {"name": "r²SCAN, from the stresses under strains of about 1% with the atoms relaxed, at 0 K", "program": "dft", "known_error": "In our tests of r²SCAN on semiconductors and insulators without moments, the bulk modulus was typically 6% from the measured one (167 crystals), and the shear modulus 4%, mostly too high (57)."}, "notes": ["The constants are the independent ones, in Voigt's notation, with x along a and y in the plane of a and b.", "The first three moduli are a polycrystal's, as Hill's means of Reuss's and Voigt's bounds, and they give the sound speeds and the Debye temperature. The hydrostatic bulk modulus is a single crystal's, in the limit of zero pressure. The minimum conductivity is Cahill's estimate of what vibrations alone would carry in the same solid fully disordered, at high temperature, and isn't the crystal's.", "An elastically stable crystal can still have unstable vibrations.", "The remaining notes are on the crystal's structure and ground state.", "The gap in r²SCAN is typically 20 to 30% too narrow, by our tests."], "values": {"bulk_modulus_GPa": 17.2, "shear_modulus_GPa": 6.6, "young_modulus_GPa": 17.5, "poisson_ratio": 0.33, "elastically_stable": true, "elastic_constants_GPa": {"C11": 23.6, "C12": 12.5, "C13": 12.4, "C33": 35.7, "C44": 4.9, "C66": 9.7, "C16": -0.7}, "density_g_per_cm3": 1.17, "hydrostatic_bulk_modulus_GPa": 16.9, "bulk_modulus_bounds_GPa": [16.9, 17.5], "shear_modulus_bounds_GPa": [6.2, 6.9], "universal_anisotropy_index": 0.59, "bulk_over_shear_modulus": 2.61, "young_moduli_along_x_y_z_GPa": [15.7, 15.7, 27.2], "linear_compressibilities_along_x_y_z_per_TPa": [23.7, 23.7, 11.5], "longitudinal_sound_speed_km_per_s": 4.72, "transverse_sound_speed_km_per_s": 2.38, "mean_sound_speed_km_per_s": 2.66, "debye_temperature_K": 386, "minimum_lattice_thermal_conductivity_W_per_m_K": 1.2}, "structure": {"origin_choice": 2, "cell": {"a": 9.368, "c": 12.299}, "sites": [["Na", "8c", 0, 0, 0], ["Mg", "4b", 0, 0.25, 0.625], ["B", "16f", 0.0444, 0.0049, 0.2288], ["N", "16f", 0.1302, 0.3769, 0.7221], ["H", "16f", -0.0115, 0.4081, 0.2992], ["H", "16f", 0.0675, 0.0831, 0.4646], ["H", "16f", 0.0653, 0.0417, 0.8122], ["H", "16f", 0.1126, 0.0684, 0.158], ["H", "16f", 0.1612, 0.0302, 0.5667]], "relaxed_in": "r²SCAN", "starting_structure": "a measured one from the Crystallography Open Database"}, "ground_state": {"method": "r²SCAN", "program": "dft", "energy_above_hull_meV_per_atom": 37, "magnetic_order": "none"}, "run_times": {"this_property": ["r²SCAN relaxation in a fixed cell for the elastic constants, 5 runs (62 atoms, 45 k-points): from 13 s (2 steps) to 49 s (7 steps) on 16 vCPUs (AMD EPYC), summing to 2.6 min."]}}